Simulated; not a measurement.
{"formula": "ZrWO4", "space_group": "I4_1/amd", "property": "Raman spectrum", "method": {"name": "harmonic modes at Γ, from force constants by displacements in r²SCAN+U, and Raman tensors by perturbation theory in PBEsol, with Placzek's formula for a powder's areas at 532 nm and 300 K, off resonance", "program": "The DFT code, with our own scripts for the modes, their symmetries and their areas", "known_error": "In our tests on 11 magnets with a gap, ten of them with a U, half of 62 measured Raman lines were met within 1.2%, and nine in ten within 3.8%."}, "notes": ["Strongest means of largest area. Widths aren't calculated, and a narrow line may stand taller.", "At third order the DFT code takes a magnet only in a GGA without a U, whose gap is usually far too narrow, and the response may then be several times too large. So the lines' areas, the permittivity and any longitudinal frequency are unsettled, and nothing that rests on them counts as a value.", "Only a few kinds of bond are examined in naming a mode's motion, so it may also stretch others.", "Scattering by magnons is left out.", "The values leave out spin–orbit coupling.", "The remaining notes are on the crystal's structure and ground state.", "The gap in r²SCAN+U may be too narrow, but a U on Mo or W can also open a gap in a crystal that is really a metal.", "The magnetic orders were compared without spin–orbit coupling, which is strong on W, and can change which is lowest.", "r²SCAN+U can choose the wrong magnetic order, or give one to a crystal that really has none."], "caution": "Some of these results are doubtful; see the notes after them.", "values": {"lines_allowed_by_symmetry": 11, "strongest_line_cm-1": null, "strongest_line_percent_of_area": null, "strongest_line_efficiency_1e-9_per_cm_per_sr": null, "total_efficiency_1e-9_per_cm_per_sr": null, "lines": [{"frequency_cm-1": 145, "symmetry": "Eg", "area_percent_of_strongest": null, "kinetic_energy_and_motion": "W 65%, Zr 35%"}, {"frequency_cm-1": 147, "symmetry": "B1g", "area_percent_of_strongest": null, "kinetic_energy_and_motion": "W 67%, Zr 33%"}, {"frequency_cm-1": 238, "symmetry": "Eg", "area_percent_of_strongest": null, "kinetic_energy_and_motion": "Zr 65%, W 35%"}, {"frequency_cm-1": 313, "symmetry": "B1g", "area_percent_of_strongest": null, "kinetic_energy_and_motion": "Zr 67%, W 33%"}, {"frequency_cm-1": 328, "symmetry": "B2g", "area_percent_of_strongest": null, "kinetic_energy_and_motion": "O 100%; stretches Zr–O and W–O"}, {"frequency_cm-1": 469, "symmetry": "Eg", "area_percent_of_strongest": null, "kinetic_energy_and_motion": "O 100%; stretches W–O"}, {"frequency_cm-1": 565, "symmetry": "Eg", "area_percent_of_strongest": null, "kinetic_energy_and_motion": "O 100%; stretches Zr–O"}, {"frequency_cm-1": 580, "symmetry": "B2g", "area_percent_of_strongest": null, "kinetic_energy_and_motion": "O 100%; stretches W–O and Zr–O"}, {"frequency_cm-1": 595, "symmetry": "Eg", "area_percent_of_strongest": null, "kinetic_energy_and_motion": "O 100%; stretches W–O and Zr–O"}, {"frequency_cm-1": 606, "symmetry": "B1g", "area_percent_of_strongest": null, "kinetic_energy_and_motion": "O 100%; stretches W–O and Zr–O"}, {"frequency_cm-1": 684, "symmetry": "A1g", "area_percent_of_strongest": null, "kinetic_energy_and_motion": "O 100%; stretches W–O and Zr–O"}], "optical_modes_by_where_symmetry_allows_them": {"Raman": "A1g + 3B1g + 2B2g + 5Eg", "infrared": "3A2u + 4Eu", "neither Raman nor infrared": "A1u + 2A2g + B1u + 2B2u"}, "mean_electronic_permittivity_in_PBEsol": null}, "structure": {"origin_choice": 2, "cell": {"a": 5.026, "c": 10.055}, "sites": [["Zr", "4a", 0, 0.75, 0.125], ["W", "4b", 0, 0.25, 0.375], ["O", "16f", 0.2561, 0, 0]], "relaxed_in": "r²SCAN+U (U = 3 eV on W)", "starting_structure": "a calculated one from the Alexandria database"}, "ground_state": {"method": "r²SCAN+U", "program": "dft", "energy_above_hull_meV_per_atom": 42, "magnetic_order": "ferromagnetic"}, "notes_on_the_results": {"notes": ["Those differ slightly, which adds to the error of any difference between the runs, and can by itself fail a check.", "By the unsettled areas, the line of largest area, at 684 cm⁻¹ and of symmetry A1g, has an efficiency of 3037 × 10⁻⁹ per cm and steradian, and 71% of the area of all the lines. Together, they have 4302 × 10⁻⁹ per cm and steradian.", "In the vibration at 684 cm⁻¹, with the largest move of an atom taken as 0.1 Å, the first-order changes of length include +0.06 Å for W–O (2.16 Å long) and −0.06 Å for Zr–O (2.19 Å long).", "With a least direct gap of only 1.02 eV in PBEsol, the Raman strengths are rough, and in our test a gap of 1.2 eV gave ZnO the wrong strongest line. They grow fast as a gap narrows, so any error in the gap shows in them, and a laser of 2.33 eV that is near the real gap, or above it, gives other strengths, by resonance.", "A separate calculation of its harmonic spectrum, by frozen waves, found no imaginary mode at its own wavevectors.", "The remaining notes are on the crystal's structure and ground state.", "A U works against bonds between atoms of Mo or W, and favours moments in their place. In this crystal, atoms of Mo or W have moments, and their polyhedra share edges or faces. Not all such neighbours really bond. But if these do, their moments, their couplings and the gap may be false, and a form with shorter bonds may be more stable. An oxide may also seem much more stable than it is: of 36 with such moments, the U lowered the energy above the hull in 28, and by over 100 meV per atom in 11."]}, "run_times": {"this_property": ["r²SCAN+U finite-difference Γ-point phonons with their ground state (12 atoms, 75 k-points, spin-polarised): 79 s on 16 vCPUs (AMD EPYC).", "PBEsol single point (12 atoms, 75 k-points, spin-polarised): 4 s on 4 vCPUs (AMD EPYC).", "PBEsol DFPT Raman tensors and χ⁽²⁾ with their ground state (12 atoms, 5×5×5 k-mesh, 640-point k-mesh for the field's response in a reduced basis, spin-polarised): 39 min on 16 vCPUs (AMD EPYC).", "PBEsol single point, 2 runs (12 atoms, spin-polarised): 3 s (75 k-points) and 7 s (288 k-points) on 4 vCPUs (AMD EPYC).", "PBEsol single point with band energies (12 atoms, 288 k-points, bands at 102 k-points, spin-polarised): 8 s on 16 vCPUs (AMD EPYC).", "PBEsol single point with band energies (12 atoms, 288 k-points, bands at 32 k-points, spin-polarised): 11 s on 4 vCPUs (AMD EPYC).", "Together these used 11 vCPU-hours."]}}